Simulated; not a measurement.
{"formula": "AlN", "space_group": "P6_3mc", "property": "point defect", "of": {"defect": "Ga on Al's site"}, "method": {"name": "HSE06 supercell at one k-point, with the atoms relaxed from where r²SCAN left them after a search in PBEsol, and corrected for its size, with r²SCAN's changes of energy in a larger supercell of 156 atoms", "program": "VASP 6.6.1, with our DFT code for the band gap and the permittivities, and pydefect 0.10.1 for the correction", "known_error": "This sort of defect wasn't checked systematically, but donors' levels deeper than 0.1 eV were 0.3 eV from measured ones on average, and anion vacancies' 0.5 eV; those tests had no larger supercell and no relaxation in the hybrid. This method failed a later check on impurities of many sorts, though it would have passed without the cases in Ge. It missed 11 of 52 measured levels, and we allowed at most a fifth. With each missed one put at a band edge, it was off by 17% of the gap on average, and a guess of mid-gap by 24%. That leaves out 54 more, which it hadn't settled or hadn't been run for. Of the 33 in hosts other than Ge it missed 2, and was off by 9%, against that guess's 24%."}, "notes": ["Charges from +2 to −4 were calculated, in a supercell of 64 atoms whose images lie 9.6 Å apart. There, at one mean-value k-point, away from Γ, VASP relaxed 26 defect structures with PBEsol, and then, with r²SCAN, the best at each charge that the defect held. A relaxation stops, often at its first step in the second functional, once it is predicted to gain under 4 meV more in the first or 8 meV in the second, and that gain is counted. One that runs out of steps may have up to 50 meV left. The size correction (after Kumagai and Oba) uses a static permittivity of 7.7 to 9.1 by axis.", "An electron that might trap itself beside it wasn't sought. Only the nearest neighbours are listed, so longer bonds may be left out.", "The remaining notes are on the crystal's structure and ground state.", "The gap in r²SCAN is typically 20 to 30% too narrow, by our tests."], "caution": "Some of these results are doubtful; see the notes after them.", "structure": {"cell": {"a": 3.107, "c": 4.979}, "sites": [["Al", "2b", "1/3", "2/3", 0], ["N", "2b", "1/3", "2/3", 0.3816]], "relaxed_in": "r²SCAN", "starting_structure": "a measured one from the Crystallography Open Database"}, "values": {"host_band_gap_eV": 5.6, "stable_charges": [0], "transition_levels": []}, "ground_state": {"method": "r²SCAN", "program": "our DFT code", "energy_above_hull_meV_per_atom": 0, "magnetic_order": "none"}, "notes_on_the_results": {"notes": ["VASP then relaxed the perfect cell and five of the defect's structures in HSE06, on the same lattice. The perfect cell's atoms hardly moved. The valence-band top is the perfect cell's highest level, moved by r²SCAN's step from its k-point to the true top, and the gap of 5.6 eV is HSE06's by our DFT code.", "With r²SCAN, VASP also relaxed the states that are stable or nearly so in a larger supercell, of 156 atoms whose images lie 12.3 Å apart, and corrected them likewise. That changed their energies by −0.01 eV at 0. HSE06 wasn't run in that cell, and its energies at those charges are given the same changes.", "The defect is neutral at every Fermi level, with no level found in the gap. No positive state was found to be stable in the gap. No negative state was found to be stable in the gap (though the crossing (0/−2) lies only 0.36 eV inside the conduction band).", "Counting from the valence-band top, the study from r²SCAN's energies, in the same gap, has no level in the gap.", "At a charge of 0, it has 4 N at 1.94 Å, where Al had 4 N at 1.89 Å.", "At a charge of −2 it can rearrange, but the best such structure that was found misses being stable by 0.71 eV where it comes nearest: it has 3 N at 2.09 Å, where Al had 4 N at 1.89 Å, and one N atom has moved 0.9 Å away from the defect's site.", "The defect's own relaxation in HSE06 gained 0.01 eV at +2, 0.01 eV at 0, 0.00 eV at −2, 0.01 eV at −3 and 0.01 eV at −4.", "HSE06 often makes so wide a gap too narrow, by a few tenths of an eV or, in the widest, by over 2 eV, so levels may lie further from one edge or both than is given, and one just inside the true gap may be missed.", "The remaining notes are on the crystal's structure and ground state.", "Only estimates put some other structures of this formula higher, so one may still be lower. They rest partly on a stored DFT result in our DFT code's r²SCAN, and partly on structures that a learned potential relaxed, and DFT didn't."]}, "run_times": {"this_property": ["Our DFT code, r²SCAN single point (4 atoms, 320 k-points): 4 s on 4 vCPUs (AMD EPYC).", "Our DFT code, HSE06 single point (4 atoms, 144 k-points): 3 s on 16 vCPUs (AMD EPYC).", "Our DFT code, r²SCAN single point with band energies (4 atoms, 600 k-points, bands at 4 k-points): 4 s on 4 vCPUs (AMD EPYC).", "Our DFT code, r²SCAN DFPT Γ-point phonons, permittivity and Born charges with their ground state (4 atoms, 320 k-points, 320-point k-mesh for the density and further k-points of its own for the field's response): 8 s on 4 vCPUs (Intel Xeon).", "pydefect, finite-size charge corrections, 36 runs: 2 to 3 s each on 4 vCPUs, summing to 73 s.", "Its runs, timed or not, include those on the perfect crystal, and the semilocal search for the defect's structures."]}}